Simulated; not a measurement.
{"formula": "InP", "space_group": "P4_2/mnm", "property": "Bader charges", "method": {"name": "r²SCAN+rVV10, with Bader's analysis of the density", "program": "our DFT code", "known_error": "In our tests on over 100 crystals, our DFT code's and VASP's mean charges of an element differed by 0.01 e in the median, and by about 0.3 e at most, in perchlorates, where our DFT code's match a calculation with all the electrons."}, "notes": ["A Bader charge is not an oxidation state: in a salt it's usually smaller, and in an alloy it also counts how the atoms share the space.", "Our own script averages the atoms' charges, and gives any maximum of the density on a bond between two like atoms of a non-metal or metalloid to those atoms.", "The remaining notes are on the crystal's structure and ground state.", "The gap in r²SCAN+rVV10 is typically 20 to 30% too narrow, by our tests."], "structure": {"cell": {"a": 7.168, "c": 4.18}, "sites": [["In", "4f", 0.1779, 0.1779, 0], ["P", "4g", 0.182, 0.818, 0]], "relaxed_in": "r²SCAN+rVV10", "starting_structure": "a calculated one from the Alexandria database"}, "values": {"mean_charges_e": {"In": 0.98, "P": -0.98}, "mean_basin_volumes_Å3": {"In": 22.2, "P": 31.4}}, "ground_state": {"method": "r²SCAN+rVV10", "program": "our DFT code", "energy_above_hull_meV_per_atom": 79, "magnetic_order": "none"}, "notes_on_the_results": {"notes": ["The remaining notes are on the crystal's structure and ground state.", "The crystal lies 79 meV per atom above another structure of this formula, a measured one (COD 9008852) in space group F-43m."]}, "run_times": {"this_property": ["Our DFT code, r²SCAN+rVV10 single point with Bader charges (8 atoms, 180 k-points): 21 s on 4 vCPUs (AMD EPYC)."]}}